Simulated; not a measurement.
{"formula": "C6H11BrO2", "space_group": "P2_1/c", "property": "band gap", "method": {"name": "HSE06, without phonons or spin–orbit coupling, but for the values that name the coupling", "program": "dft", "known_error": "In our tests on crystals of molecules or rare-gas atoms, HSE06's gap was 2 to 4.6 eV narrower than our G₀W₀'s and 3.8 narrower than one measured band gap, though 0.3 above one edge of absorption."}, "notes": ["HSE06's band edges were sought on its k-mesh, at points where the ground state's bands lie at or near their edges, and where its own levels pointed to a narrower gap. So a place that symmetry doesn't fix is usually taken from those bands, and is only rough.", "Coordinates of k are in the reciprocal axes of the conventional cell."], "structure": {"cell": {"a": 10.207, "b": 5.185, "c": 14.928, "beta": 112.65}, "sites": [["C", "4e", 0.0913, 0.099, 0.1332], ["C", "4e", 0.1628, 0.177, 0.2377], ["C", "4e", 0.2153, 0.5516, 0.8059], ["C", "4e", 0.2641, 0.0203, 0.4127], ["C", "4e", 0.3155, 0.72, 0.9758], ["C", "4e", 0.3649, 0.6577, 0.0822], ["H", "4e", 0.0153, 0.2251, 0.0029], ["H", "4e", 0.0857, 0.2094, 0.7559], ["H", "4e", 0.131, 0.6958, 0.7884], ["H", "4e", 0.1766, 0.1103, 0.4264], ["H", "4e", 0.2488, 0.189, 0.7441], ["H", "4e", 0.2296, 0.6377, 0.4562], ["H", "4e", 0.3018, 0.6461, 0.7923], ["H", "4e", 0.2795, 0.5932, 0.1035], ["H", "4e", 0.3496, 0.1637, 0.4319], ["H", "4e", 0.4019, 0.6904, 0.4606], ["H", "4e", 0.452, 0.5202, 0.1067], ["O", "4e", 0.0587, 0.6258, 0.6081], ["O", "4e", 0.0638, 0.2082, 0.5713], ["Br", "4e", 0.4413, 0.5293, 0.6605]], "relaxed_in": "r²SCAN+rVV10", "starting_structure": "a measured one from the Crystallography Open Database"}, "values": {"band_gap_eV": 6.49, "gap_type": "indirect", "valence_top_at": "near k = (0.43, 0.46, 0.05)", "conduction_bottom_at": "zone-boundary point k = (0.5, 0, 0)", "least_direct_gap_eV": 6.54, "least_direct_gap_at": "zone-boundary point k = (0.5, 0, 0)", "band_gap_with_spin_orbit_eV": 6.4}, "ground_state": {"method": "r²SCAN+rVV10", "program": "dft", "energy_above_hull_meV_per_atom": 99, "band_gap_eV": 5.45, "magnetic_order": "none"}, "notes_on_the_results": {"notes": ["The gap with spin–orbit coupling is HSE06's, less the 0.09 eV that the coupling takes from the gap in r²SCAN on this structure.", "The remaining notes are on the crystal's structure and ground state.", "Its volume ends 7% smaller than in the measured structure from which it began. The calculation leaves out thermal and zero-point expansion."]}, "run_times": {"this_property": ["HSE06 single point with band energies (80 atoms, 8 k-points, bands at 8 k-points): 67 s on 32 vCPUs (AMD EPYC).", "r²SCAN single point, 2 runs (80 atoms): 22 s (18 k-points) and 37 s (60 k-points) on 16 vCPUs (Intel Xeon).", "r²SCAN single point with band energies, 4 runs (80 atoms, 18 k-points): from 15 s (bands at 43 k-points) to 31 s (bands at 38 k-points) on 16 vCPUs, summing to 1.7 min.", "r²SCAN+SOC single point with band energies (80 atoms, 18 k-points, with a search for the band edges over many further k-points): 22 s on 16 vCPUs (AMD EPYC).", "Together these used 84 vCPU-minutes.", "Of these, the runs added for a study of the band edges with spin–orbit coupling (methods run: r²SCAN, r²SCAN+SOC) used 49 vCPU-minutes.", "A calculation may also rest on runs that weren't added for it."]}}